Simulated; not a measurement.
{"formula": "BaGdZn3GaO7", "space_group": "P6_3mc", "property": "surface energy and band edges", "of": {"face": "(1 0 -1 0)", "termination": "half a plane of O, with BaGdZn at 0.87 Å beneath it as cut"}, "method": {"name": "r²SCAN on a slab, with HSE06 for the band edges that are marked so", "program": "dft", "known_error": "Magnets with a gap are untested, and on ten faces of other crystals ionisation energies were on average 0.8 eV too low in r²SCAN and 0.4 eV off in HSE06, and up to 1.7 and 1.1 too low."}, "notes": ["The slab was started in the crystal's magnetic order, and no other was tried at the face.", "The band edges are the crystal's own, and leave out the face's states in the gap.", "The moments are sizes, for each element's outermost atoms, however deep those lie. Each is within a sphere whose radius is about 0.4 of its atom's shortest bond, so a change in that bond at the face changes the value by that alone.", "The cut leaves half of one plane on each side, and a face that ends in a whole plane can have very different values.", "The cut breaks 6.1 Ba–O (3.20 Å), 6.1 Zn–O (1.92 Å) and 3.0 Gd–O (2.33 Å) bonds per nm², besides 6.1 Ba–O (3.58 Å) contacts, for the two new faces together.", "The slab's atoms weren't shaken in DFT, so any distortion that orders the orbitals at the face may have been missed. In our tests with a U on six faces whose ions have a choice of orbitals, shaking lowered two surface energies, by 12 and 23%.", "The slab is bare and stoichiometric. A learned potential (PET-OMat, with Tb for Gd) chose its cut and starting positions, from which r²SCAN relaxed it, with its middle held. A reconstruction may have been missed.", "The remaining notes are on the crystal's structure and ground state.", "The gap in r²SCAN is typically 20 to 30% too narrow, by our tests.", "r²SCAN can choose the wrong magnetic order, or give one to a crystal that really has none."], "caution": "The crystal's structure or ground state is in some doubt; see the notes after the results.", "structure": {"cell": {"a": 6.368, "c": 10.38}, "sites": [["Ba", "2b", "1/3", "2/3", 0], ["Gd", "2b", "1/3", "2/3", 0.3469], ["Zn", "6c", 0.1701, 0.8299, 0.6614], ["Ga", "2a", 0, 0, 0.4113], ["O", "2a", 0, 0, 0.2311], ["O", "6c", 0.1573, 0.8427, 0.4704], ["O", "6c", 0.4935, 0.5065, 0.2088]], "relaxed_in": "r²SCAN", "starting_structure": "a calculated one from the Open Quantum Materials Database", "slab": {"atoms": 78, "thickness_A": 16.5, "surface_cell": {"a": 6.37, "b": 10.38, "gamma": 90.0}}}, "values": {"surface_energy_J_per_m2": 1.18, "ionisation_energy_eV": 5.44, "electron_affinity_eV": 2.77, "ionisation_energy_hse06_eV": 6.28, "electron_affinity_hse06_eV": 2.4, "gap_at_face_eV": 1.7, "filled_surface_states_above_valence_top_eV": 0.72, "empty_surface_states_below_conduction_bottom_eV": 0.25, "tensile_surface_stress_averaged_over_directions_N_per_m": 0.2, "outer_atoms_move_out_from_slab_middle_A": {"O": -0.25}, "moment_within_spheres_of_topmost_atoms_μB": {"Gd": 6.78}, "their_moment_within_spheres_in_the_crystal_μB": {"Gd": 6.85}}, "ground_state": {"method": "r²SCAN", "program": "dft", "energy_above_hull_meV_per_atom": 0, "magnetic_order": "ferromagnetic", "kind_of_order_is_decided_in_this_method": false}, "notes_on_the_results": {"notes": ["The remaining notes are on the crystal's structure and ground state.", "The magnetic order is undecided, since the lowest states are too close to rank with confidence.", "The gap depends on the order: in r²SCAN and on the same k-points, another state, with opposed spins and no net moment, has a gap that is 0.06 eV wider."]}, "run_times": {"this_property": ["The learned potential PET-OMat, first guess at the structure, which DFT may not use (26 atoms): 11 s on 4 vCPUs (AMD EPYC).", "The learned potential PET-OMat, screening and relaxations of candidate slabs, 7 runs: from 10 s (at most 96 atoms) to 9.5 min (at most 200 atoms, 8 faces) on 16 vCPUs (AMD EPYC), summing to 27 min.", "r²SCAN single point, 13 runs (spin-polarised): from 90 s (52 atoms, 4 k-points, cell with vacuum) to 2.7 h (130 atoms, 8 k-points, cell with vacuum) on 16 vCPUs, summing to 8.3 h.", "r²SCAN single point, 5 runs (26 atoms, spin-polarised): from 2.6 min (48 k-points) to 5.6 min (56 k-points) on 4 vCPUs, summing to 23 min.", "r²SCAN single point, 3 runs (130 atoms, spin-polarised, cell with vacuum): from 51 min to 81 min (both of those: 45 k-points) on 32 vCPUs, summing to 3.3 h.", "r²SCAN relaxation in a fixed cell, 3 runs (spin-polarised, cell with vacuum): from 7.6 min (52 atoms, 6 k-points, 5 steps) to 52 min (78 atoms, 6 k-points, 8 steps) on 16 vCPUs, summing to 1.7 h.", "r²SCAN relaxation in a fixed cell (156 atoms, 4 k-points, spin-polarised, cell with vacuum, 11 steps): 47 min on 32 vCPUs (AMD EPYC).", "r²SCAN single point with band energies (78 atoms, 8 k-points, bands at 14 k-points, spin-polarised, cell with vacuum): 25 min on 16 vCPUs (Intel Xeon).", "r²SCAN single point with band energies (26 atoms, 32 k-points, bands at 1 k-point, spin-polarised): 1.9 min on 4 vCPUs (Intel Xeon).", "r²SCAN single point with band energies (156 atoms, 4 k-points, bands at 12 k-points, spin-polarised, cell with vacuum): 20 min on 32 vCPUs (AMD EPYC).", "HSE06 single point, 2 runs (spin-polarised): 4.1 min (26 atoms, 32 k-points) and 1.7 h (52 atoms, 4 k-points, cell with vacuum) on 16 vCPUs.", "Together these used 345 vCPU-hours.", "These runs were for 6 cuts of its faces together."]}}